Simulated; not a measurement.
{"property": "capture of carriers at a defect's level", "host": "bixbyite In₂O₃", "formula": "In2O3", "space_group": "Ia-3", "defect": "F on a site of O next to a vacancy of In", "symbol": "F_O–v_In", "level": "(+2/+1)", "lies_on": "site 2 of In's 2 kinds (6 O at a mean 2.19 Å in the crystal)", "series": ["Capture at the levels of F_O–v_In in bixbyite In₂O₃", "Capture at the (+2/+1) level of F_O in bixbyite In₂O₃, alone and with a neighbouring defect", "Capture at the (+2/+1) level of v_In in bixbyite In₂O₃, alone and with a neighbouring defect"], "method": "Every value is calculated by DFT, and not measured, in our plane-wave PAW DFT code. Each is under its method's name: the screened hybrid HSE06; DD-r²SCAN, which is r²SCAN with a share of 1/ε∞ = 0.232 of unscreened exact exchange; the middle-range hybrid HISS; or plain r²SCAN, whose gap is too narrow. The cell has 160 sites, on r²SCAN's lattice, with one mean-value k-point and smooth cutoffs centred on 510 eV (HSE06 and HISS) and 570 eV (DD-r²SCAN and r²SCAN). Each charge's start came from a search of many sites, shapes and spins in r²SCAN and HSE06, on an earlier build. HSE06 relaxed those starts. To find two states that a downhill path joins, one charge's structure is then given the other charge and relaxed. Each method relaxed both states at those spins, and followed each along the line through the minima, with closed shells kept unpolarised. Lower electronic states were searched for at both minima's structures, and not at the other points. The points take a looser SCF tolerance than the default, which moved a test's energy by under 0.2 meV. Where the carrier leaves its orbital on the defect, the difference of the two curves is extended as a straight line. Levels have Kumagai and Oba's correction (Phys. Rev. B 89, 195205), and count from that method's own band edges. The ions beyond the cell are added, as a second vibration that a point charge displaces, to the relaxation energies, Huang–Rhys factors, light, barriers and cross-sections. Cross-sections follow Alkauskas, Yan and Van de Walle (Phys. Rev. B 90, 075202), on each method's anharmonic curves. All take HSE06's electron–phonon coupling with the bands within 26 meV of the edge, uncorrected for the cell's charge, and a point charge's Sommerfeld factor at HSE06's harmonic mean mass. That analysis is by our own code. There is no spin–orbit coupling, dispersion term, vibrational entropy or narrowing of the gap by vibrations.", "lab_check": {"result": "This kind missed most of the marks that were set before it was compared with measurements. Only its levels passed. The figures are HSE06's, mostly for Si, Ge and GaN, and no gate oxide or silicon nitride was checked.", "levels": "Passed in HSE06 and DD-r²SCAN, and missed in the other two. 55 of 57 were found, and missed by 0.13 eV on average (10% of the gap), and by up to 0.67. DD-r²SCAN's missed by 0.13, HISS's by 0.18 and r²SCAN's by 0.28. Differences within a host missed by 0.14 eV, which is 90% of their mean size, though those over 0.2 eV had the right sign in 93% of pairs. The only three in oxides (Ga₂O₃ and ZnO) were all about 0.4 eV too shallow (34 to 71% of their depth). HSE06's gaps of GaN and AlN are 8% too narrow, and the other hybrids' 5 to 16% too wide. Oxides' gaps may be further off.", "relaxation_energies": "Missed. 20 were too large by 0.17 eV on average (53% of the measured mean), as an offset and not a factor, and the other hybrids' were larger still. In GaN about 0.07 eV of that comes from how the measured ones are defined. Changes within a host were good to 28%, and those over 0.1 eV had the right sign in 96% of pairs. Ten phonon energies were 37% too low, largely as they leave out the ions beyond the cell.", "light": "Missed. All 16 energies were too low, by 0.45 eV on average (17%; DD-r²SCAN's missed by 12% and HISS's by 11%) and by up to 1.3 in ZnO, though changes over 0.2 eV within a host all had the right sign. Ten widths in GaN were within 11% on average, but their order was unreliable.", "cross_sections": "Missed badly. 30 of 44 got a value. The 16 that release under three times their relaxation energy were off by a median factor of 10, and by up to 10⁵. The other 14 were off by a median factor of about 6,000, and by up to 10¹⁰ or more, nearly all too low, as were all 7 at attractive centres.", "barriers": "Missed. The cross-sections' own had a value for only 11, which missed by 0.02 eV on average, or as much as their size. Of the 16 classical barriers on the curves, 8 were under 0.1 eV, and the rest were 0.12 to 2.3 eV. So a high barrier or a small cross-section here doesn't show that the real capture is slow."}, "known_error": "A random sample, of 69 levels of 25 defects, was repeated in HSE06 in a cell about twice as large, at one k-point. In gaps over 2 eV the levels moved by 0.3% of the gap on average, the relaxation energies by 1.5% of their mean and the barriers by 5% of theirs. In narrower gaps those were 1.3%, 7% and 27%, the last mostly in a few cases. Cross-sections typically moved under twofold, but at worst by over 10⁵ (in Ge). By the later, fuller set of those repeats, about one in nine distances between the minima, and one in seven Huang–Rhys factors, moved by 10% or more. Searching 26 crossings in all coordinates changed their barriers by about 20% of their mean, and lowered 5 by over 0.1 eV. In a small cell, VASP's HSE06 repeated 172 sums of the two relaxation energies to 0.3% of their mean in the wider gaps, and to 0.5% in the narrower. In one more it ended in another electronic state, and was 55% higher. A barrier that rests on an extended curve is rough. Searching 61 defects again, with three times the random moves, found a lower state at 7 of their 183 stable charges (4%).", "definitions": "Q is the mass-weighted distance along the straight line from the higher charge's minimum (x = 0) to the lower's (x = 1). A charge's relaxation energy is its energy at the other's structure above its own minimum. Its phonon energy is from the cell's curvature along Q about that minimum, and its Huang–Rhys factor counts the phonons in its relaxation. A barrier on the curves is the least classical energy at which the two states meet, with the carrier at its band's edge. Tunnelling or a crossing off the line can make a real activation energy far lower, and a repulsive centre's field adds to it. Marcus's is (released − λ)²/4λ, for the mean relaxation energy λ, where the two are within twofold. A capture is inverted if it releases more than the final charge's relaxation energy. Light's energies are vertical ones, between the level and that band's edge. They're given where they lie in the gap and both charges keep the carrier on the defect, and don't show that it glows. A width is at half height, for a Gaussian. It takes one vibration along the line for all those in the cell, and so is narrower than they would give wherever soft and stiff ones both take part. A cross-section is for direct capture by many phonons alone, into one final structure, and is the coefficient over √(3kT/m), with the density-of-states mass. It leaves out capture through excited or hydrogen-like states, other vibrations, Auger capture and light, so a real one can be far larger. The carrier is taken to be in its band, though many oxides trap holes by themselves. A host's atom between the sites, with an empty site beside it, has sometimes just swung aside by about 1 Å, with its bonds whole. A small v is a vacancy.", "notes_with_values_in_HSE06_unless_they_name_another_method": ["In this host HSE06 traps a hole with no defect, about 0.12 eV from its band's edge. So a defect binds one only by as much as its level is deeper than that.", "Some of these results are doubtful; see the notes after them."], "band_gap_eV": {"HSE06": 2.6, "DD-r²SCAN": 3.52, "HISS": 3.55, "r²SCAN": 1.67}, "level_above_valence_band_eV": {"HSE06": 0.6, "DD-r²SCAN": 1.17, "HISS": 1.13, "r²SCAN": -0.02}, "distance_between_the_minima_u½Å": {"HSE06": 2.93, "DD-r²SCAN": 3.01, "HISS": 3.08, "r²SCAN": 2.03}, "longest_move_of_an_atom_Å": {"HSE06": 0.17, "DD-r²SCAN": 0.17, "HISS": 0.17, "r²SCAN": 0.11}, "part_of_each_relaxation_energy_from_ions_beyond_the_cell_eV": 0.22, "states": [{"charge": 2, "net_spin_μB": 2, "structure_in_HSE06": "One F lies on a 4-fold site of O, with 3 In at 2.16 to 2.30 Å and 2 O at 2.70 to 2.76 Å. A 6-fold site of In is empty, 2.41 Å from the F. Of the host's other atoms, these have drawn together: O–O from 2.96 to 1.30 Å. Of the host's other atoms, these have drawn apart: In–O from 2.23 to 3.16 Å and O–In from 2.23 to 3.15 Å.", "relaxation_is_a_rough_one_from_an_extended_curve_in": "r²SCAN", "relaxation_energy_eV": {"HSE06": 0.89, "DD-r²SCAN": 1.07, "HISS": 1.2, "r²SCAN": 0.43}, "phonon_energy_meV": {"HSE06": 27, "DD-r²SCAN": 28, "HISS": 29, "r²SCAN": 23}, "Huang_Rhys_factor": {"HSE06": 28.0, "DD-r²SCAN": 34.0, "HISS": 37.0, "r²SCAN": 12.0}}, {"charge": 1, "net_spin_μB": 1, "structure_in_HSE06": "One F lies on a 4-fold site of O, with 3 In at 2.15 to 2.31 Å and 2 O at 2.71 to 2.76 Å. A 6-fold site of In is empty, 2.43 Å from the F. Of the host's other atoms, these have drawn together: O–O from 2.96 to 1.30 Å. Of the host's other atoms, these have drawn apart: In–O from 2.23 to 3.16 Å and O–In from 2.23 to 3.16 Å.", "relaxation_energy_eV": {"HSE06": 1.1, "DD-r²SCAN": 1.17, "HISS": 1.26, "r²SCAN": 0.68}, "phonon_energy_meV": {"HSE06": 31, "DD-r²SCAN": 31, "HISS": 32, "r²SCAN": 31}, "Huang_Rhys_factor": {"HSE06": 32.0, "DD-r²SCAN": 34.0, "HISS": 36.0, "r²SCAN": 18.0}}], "electron_capture": {"reaction": "F_O–v_In(+2) + e⁻ → F_O–v_In(+1)", "centre": "attractive", "energy_released_eV": {"HSE06": 2.01, "DD-r²SCAN": 2.35, "HISS": 2.42, "r²SCAN": 1.69}, "barrier_rests_on_an_extended_curve_in": "r²SCAN", "Marcus's_barrier_eV": {"HSE06": 0.26, "DD-r²SCAN": 0.34, "HISS": 0.29, "r²SCAN": 0.58}, "emitted_light_eV": {"HSE06": 0.91, "DD-r²SCAN": 1.18, "HISS": 1.16, "r²SCAN": 1.01}, "its_width_at_0_K_eV": {"HSE06": 0.47, "DD-r²SCAN": 0.49, "HISS": 0.5, "r²SCAN": 0.43}, "absorbed_light_that_frees_the_carrier_eV": {"DD-r²SCAN": 3.42}, "doubts_on_the_cross_section": "An attractive centre often captures much faster through its hydrogen-like states.", "direct_multiphonon_cross_section_at_300_K_cm²": {"HSE06": 3.1e-16, "DD-r²SCAN": 2e-17, "HISS": 3.7e-17, "r²SCAN": 4.3e-17}, "its_range_among_the_hybrids_in_decades": 1.2, "in_HSE06": {"coupling_eV_per_u½Å": 0.059, "coupling_taken_at": "F_O–v_In(+2)", "Sommerfeld_factor_at_300_K": 14.0, "coefficient_at_300_K_cm³_per_s": 7.7e-09, "cross_section_cm²": {"150 K": 8.3e-17, "450 K": 7.9e-16}, "its_activation_energy_near_300_K_eV": 0.06}}, "hole_capture": {"reaction": "F_O–v_In(+1) + h⁺ → F_O–v_In(+2)", "centre": "repulsive", "energy_released_eV": {"HSE06": 0.6, "DD-r²SCAN": 1.17, "HISS": 1.13, "r²SCAN": -0.02}, "barrier_rests_on_an_extended_curve_in": "HSE06 and DD-r²SCAN", "barrier_on_the_curves_eV": {"HSE06": 0.04, "DD-r²SCAN": 0.0, "HISS": 0.0}, "Marcus's_barrier_eV": {"HSE06": 0.04, "DD-r²SCAN": 0.0, "HISS": 0.0, "r²SCAN": 0.15}, "emitted_light_eV": {"DD-r²SCAN": 0.1}, "absorbed_light_that_frees_the_carrier_eV": {"HSE06": 1.69, "DD-r²SCAN": 2.34, "HISS": 2.39, "r²SCAN": 0.66}, "doubts_on_the_cross_section": "A point charge overstates the repulsion of so heavy or weakly screened a carrier.", "direct_multiphonon_cross_section_at_300_K_cm²": {"HSE06": 1.1e-21, "DD-r²SCAN": 4.7e-21, "HISS": 4.3e-21, "r²SCAN": 8.9e-24}, "its_range_among_the_hybrids_in_decades": 0.6, "in_HSE06": {"coupling_eV_per_u½Å": 0.0051, "coupling_taken_at": "F_O–v_In(+2)", "Sommerfeld_factor_at_300_K": 3.1e-06, "coefficient_at_300_K_cm³_per_s": 5.8e-15, "cross_section_cm²": {"150 K": 1.8e-23, "450 K": 7.5e-21}, "its_activation_energy_near_300_K_eV": 0.13}}, "agreement_between_methods": {"the_level_lies": {"in the gap's lower half": "HSE06, DD-r²SCAN and HISS", "outside the gap": "r²SCAN"}, "the_lower_barrier_on_the_curves_is": {"the hole's": "HSE06, DD-r²SCAN, HISS and r²SCAN"}, "the_electron's_capture_is": {"inverted": "HSE06, DD-r²SCAN, HISS and r²SCAN"}, "the_hole's_capture_is": {"not inverted": "HSE06, HISS and r²SCAN", "inverted": "DD-r²SCAN"}, "range_of_λ_among_the_hybrids_as_percent_of_its_mean": 21}, "atoms_in_HSE06": {"orbital_that_takes_the_carrier": "By Löwdin's projections at x = 0.5 and one k-point, which can make like atoms differ, it has 77% on O5 (mostly p), and 2% on the half of the atoms that is furthest from the defect.", "bonds_and_near_distances_that_change_most_Å_from_+2_to_+1": ["O5–In4 2.277 → 2.105", "O5–In6 2.171 → 2.041", "In5–O5 2.181 → 2.065", "O3–O4 3.897 → 3.992", "O3–O5 2.977 → 3.066", "In5–O11 2.131 → 2.218", "O9–In6 2.174 → 2.237", "O10–In4 2.124 → 2.186", "O4–O1 3.938 → 3.998"], "shortest_distances_between_a_vacancy's_neighbours_Å": ["O–O 1.30 → 1.30 (2.96 in the perfect crystal)", "O–F 2.96 → 2.97 (2.83 in the perfect crystal)", "O–O 2.98 → 3.07 (2.83 in the perfect crystal)", "O–F 3.05 → 3.08 (2.81 in the perfect crystal)", "O–O 3.08 → 3.08 (2.81 in the perfect crystal)", "O–O 3.23 → 3.27 (2.81 in the perfect crystal)"], "columns": "atom | place at x = 0, in Å from the defect's middle | move to x = 1, in Å | moments at x = 0 and 1, in μB | Bader charges likewise", "nearest_atoms": ["F1 | -0.43 0.70 0.89 | 0.00 0.01 0.01 | 0.00 0.00 | -0.79 -0.80", "O1 | 2.18 -0.26 -1.37 | 0.02 0.01 0.01 | 0.47 0.47 | -0.40 -0.40", "O2 | 2.19 -1.14 -0.41 | 0.01 0.02 0.01 | 0.47 0.46 | -0.40 -0.40", "In1 | 0.81 2.27 1.70 | 0.00 0.01 0.01 | 0.00 0.00 | 2.01 2.01", "In2 | -1.83 -0.81 1.61 | 0.00 0.00 0.00 | 0.00 0.00 | 2.01 2.01", "O3 | -0.77 0.79 -2.14 | -0.01 0.06 -0.01 | 0.03 0.01 | -1.26 -1.28", "O4 | -0.78 -2.19 0.37 | -0.02 -0.01 0.05 | 0.01 0.01 | -1.27 -1.27", "In3 | -1.76 1.81 -0.61 | 0.00 0.00 -0.01 | 0.00 0.00 | 2.00 2.00", "O5 | -0.48 -2.12 -2.70 | -0.01 -0.05 0.06 | 0.86 0.00 | -0.74 -1.28", "O6 | -0.40 3.32 0.23 | 0.00 0.00 0.00 | 0.00 0.00 | -1.30 -1.30", "O7 | -3.07 0.27 0.21 | 0.00 0.01 0.01 | 0.00 0.00 | -1.30 -1.30", "In4 | -1.77 -3.21 -1.17 | 0.08 0.04 -0.07 | 0.01 0.00 | 1.98 1.98", "In5 | -1.85 -0.57 -3.40 | 0.12 -0.11 0.03 | 0.01 0.00 | 1.99 1.99", "In6 | 0.83 -3.67 -3.47 | -0.10 0.08 0.02 | 0.01 0.00 | 1.98 1.98", "O8 | -0.41 -4.75 -2.01 | -0.01 -0.10 -0.01 | 0.01 0.00 | -1.30 -1.31", "O9 | 2.37 -4.39 -2.11 | -0.02 0.01 0.00 | 0.00 0.00 | -1.31 -1.31", "O10 | -2.75 -4.36 0.32 | 0.03 0.02 -0.03 | 0.00 0.00 | -1.31 -1.31", "O11 | -3.24 0.68 -4.43 | 0.05 -0.03 0.04 | 0.00 0.00 | -1.31 -1.31"]}, "curves_in_HSE06": {"columns": "x | Q in u½Å | the cell's energy in eV above its own minimum, of F_O–v_In(+2) | of F_O–v_In(+1). Brackets mark a point that the curve leaves out, as one charge's electrons are changing their state there or before it, and a dash one that wasn't obtained.", "points": ["-1.93 | -5.65 | 2.590 | –", "-1.40 | -4.10 | 1.391 | –", "-0.90 | -2.65 | 0.593 | (2.754)", "-0.43 | -1.27 | 0.139 | 1.721", "0.00 | 0.00 | 0.000 | 0.877", "0.25 | 0.73 | 0.046 | 0.506", "0.50 | 1.47 | 0.184 | 0.231", "0.75 | 2.20 | 0.403 | 0.059", "1.00 | 2.93 | (0.664) | 0.000", "1.39 | 4.06 | (1.003) | 0.152", "1.76 | 5.16 | – | 0.616", "2.13 | 6.24 | – | 1.418", "2.50 | 7.33 | – | 2.622"]}, "host_crystal": {"primitive_cell_Å": ["5.0785 5.0785 5.0785", "5.0785 -5.0785 -5.0785", "-5.0785 5.0785 -5.0785"], "supercell_matrix": [[-1, 1, 0], [-1, -1, -2], [-1, -2, -1]], "nearest_image_Å": 14.4, "means_over_directions_in_r²SCAN": {"optical_permittivity": 4.31, "static_permittivity": 10.5, "mean_longitudinal_optical_phonon_meV": 70}, "masses_of_one_band_and_valley_in_HSE06": {"electron": {"density_of_states": 0.22, "harmonic_mean": 0.22}, "hole": {"density_of_states": 5.0, "harmonic_mean": 4.4}}}, "notes_on_the_results": {"notes_with_values_in_HSE06_unless_they_name_another_method": ["The search for starts, in HSE06 or r²SCAN, met a state a little under its own lowest F_O–v_In(+2), at this charge or another, in which the host had rearranged further or another defect had formed. That state wasn't taken as a start.", "In HSE06 the carrier changes its orbital on the defect between the minima. The curves keep to one orbital, so barriers beyond that change are less sure.", "In r²SCAN the level lies outside the gap, so one of the two charges would give up its carrier to a band."]}, "run_times": ["HSE06 relaxation and search for lower electronic states in our DFT code, 3 runs (159 atoms): 29 to 36 s each on one H100.", "HSE06 in our DFT code: both charges' relaxations, the points of both curves, and the searches for lower electronic states (159 atoms): 266 s on one H100.", "HSE06 relaxation of the perfect supercell, and band edges in the primitive cell, in our DFT code (160 atoms): 18 s on one H200.", "HSE06 electron–phonon couplings with the band edges in our DFT code (159 atoms): 292 s on one H100.", "DD-r²SCAN in our DFT code: both charges' relaxations, the points of both curves, and the searches for lower electronic states (159 atoms): 413 s on one H100.", "DD-r²SCAN relaxation of the perfect supercell, and band edges in the primitive cell, in our DFT code (160 atoms): 16 s on one H100.", "HISS in our DFT code: both charges' relaxations, the points of both curves, and the searches for lower electronic states (159 atoms): 361 s on one H100.", "HISS relaxation of the perfect supercell, and band edges in the primitive cell, in our DFT code (160 atoms): 38 s on one H200.", "r²SCAN in our DFT code: both charges' relaxations, the points of both curves, and the searches for lower electronic states (159 atoms): 1,494 s on 32 vCPUs (AMD EPYC 9755).", "r²SCAN relaxation of the perfect supercell, and band edges in the primitive cell, in our DFT code (160 atoms): 84 s on 32 vCPUs (Intel Xeon)."]}